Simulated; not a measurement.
{"formula": "ZrSnS3", "space_group": "Pnma", "property": "vacancy", "of": {"defect": "Zr vacancy", "charge": 0}, "method": {"name": "r²SCAN+rVV10 supercell, relaxed in a fixed cell", "program": "dft", "known_error": "In 25 pure metals the vacancy's energy was 0.3 eV from the measured one on average and up to 1.1 eV off, and five vacancies other than O's in compounds with a gap were 0.2 to 1.1 eV too low; no alloy or metallic compound was checked, and of magnetic compounds only two oxides, whose O vacancies were 0.3 and 0.9 eV too high."}, "notes": ["Only the neutral defect was calculated, though in a crystal with a gap a charged one may cost less.", "The values leave out spin–orbit coupling.", "The remaining notes are on the crystal's structure and ground state.", "The gap in r²SCAN+rVV10 is typically 20 to 30% too narrow, by our tests."], "values": {"formation_energy_with_its_atom_put_in_its_element_eV": null, "element_as": null, "change_of_net_moment_muB": null}, "structure": {"cell": {"a": 9.303, "b": 3.728, "c": 13.83}, "sites": [["Zr", "4c", 0.1622, 0.25, 0.0484], ["Sn", "4c", 0.0445, 0.25, 0.6715], ["S", "4c", 0.0113, 0.25, 0.8921], ["S", "4c", 0.1702, 0.25, 0.4928], ["S", "4c", 0.2719, 0.25, 0.2167]], "relaxed_in": "r²SCAN+rVV10", "starting_structure": "a measured one from the Crystallography Open Database"}, "ground_state": {"method": "r²SCAN+rVV10", "program": "dft", "energy_above_hull_meV_per_atom": 0, "magnetic_order": "none"}, "notes_on_the_results": {"notes": ["Its energy isn't settled. Of the 35 atoms over 5.3 Å away, it moves 6 by more than the 0.5 Å that is allowed. The largest such move is Sn's 1.23 Å, so the supercell may be too small for it, or the crystal unstable. In a supercell of 60 atoms that repeats every 10.0 Å, the calculation gave 7.65 eV for the vacancy, against ω-Zr (space group P6/mmm, lower in r²SCAN+rVV10 than its usual form). A lone vacancy's energy in this crystal may be very different, so nothing here counts as a value. A learned potential (PET-OMat) gave DFT its first guess. Six further starting structures for DFT had a new bond or two between the vacancy's anions. Those gave no clearly lower form."]}, "run_times": {"this_property": ["The learned potential PET-OMat, relaxations of a supercell with a vacancy (59 atoms, 1 defect position): 59 s on 16 vCPUs (Intel Xeon).", "r²SCAN+rVV10 relaxation in a fixed cell, 10 runs (4 k-points): from 34 s (59 atoms, 8 steps) to 81 s (59 atoms, 13 steps) on 16 vCPUs (AMD EPYC), summing to 8.5 min.", "r²SCAN+rVV10 single point, 21 runs (59 atoms): from 17 s (4 k-points) to 58 s (4 k-points, spin-polarised) on 16 vCPUs, summing to 11 min.", "r²SCAN+rVV10 single point, 2 runs (20 atoms): 6 s (12 k-points) and 11 s (36 k-points) on 4 vCPUs (AMD EPYC).", "Together these used 5.5 vCPU-hours.", "Its runs, timed or not, include those on the perfect crystal, but not any shared ones behind its element's energy."]}}